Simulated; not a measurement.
{"formula": "C20H10La2O18", "space_group": "P-1", "property": "orbital make-up of the electronic states", "method": {"name": "r²SCAN+rVV10, with Löwdin's projections of the states", "program": "our DFT code", "known_error": "In our tests on 61 crystals, our DFT code and VASP agreed within 0.05 eV on a centre and 1 point on a share nine times in ten, but another choice of orbitals often changes a share by 10 to 60% of itself, and typically moves a centre by 0.1 eV, or by 0.3 for an early metal's d and 0.7 for a metal's p."}, "notes": ["Our DFT code projects the states on free atoms' orbitals, made orthogonal by Löwdin's method, and our own script averages over energy, so counts and shares are approximate.", "A shell's centre is the mean energy of the middle 80% of its filled states, over all its element's atoms, and its marks are the means around their 10% and 90% points. Its count includes its share of the bonds, so a formally empty shell has one too.", "What a shell has below the lowest energy that is counted, as in the 2s bands of N, O and F, is left out, so its count can be short.", "Energies are from the valence-band top, and states are counted down to −12 eV. A shell may have gaps between its marks, so its centre is a mean and needn't be a level. Weight in a distant band can pull a mark far out, and the centre too.", "The shares of the highest filled and the lowest empty state are means over any states that are degenerate with them. Those within 0.3 eV can differ, since a flatter band nearby can outweigh that state.", "The rest of the states lies in shells that aren't named, such as most elements' outer s, or in no orbital, as between the atoms. Most metals' empty p shells aren't projected on, so their neighbours' counts and shares take in part of that weight.", "The d shell of La is wide enough to take in part of the neighbours' states, so its weight in the filled states can be too high.", "The f shell of La is empty in the free atom, so its count is mixed in from other states, and its weight in the filled states depends much on the projection.", "The remaining notes are on the crystal's structure and ground state.", "The gap in r²SCAN+rVV10 is typically 20 to 30% too narrow, by our tests."], "structure": {"cell": {"a": 6.408, "b": 9.372, "c": 9.532, "alpha": 88.87, "beta": 75.1, "gamma": 76.92}, "sites": [["La", "2i", 0.1446, 0.0592, 0.2793], ["H", "2i", -0.0185, 0.5709, 0.7436], ["H", "2i", 0.2882, 0.0007, 0.7836], ["H", "2i", 0.198, 0.5651, 0.3783], ["H", "2i", 0.2785, 0.0719, 0.6365], ["H", "2i", 0.3127, 0.338, 0.9013], ["C", "2i", 0.1672, 0.6191, 0.8518], ["C", "2i", 0.293, 0.2804, 0.4228], ["C", "2i", 0.3306, 0.5369, 0.4322], ["C", "2i", 0.3379, 0.5593, 0.9295], ["C", "2i", 0.3433, 0.7946, 0.4148], ["C", "2i", 0.391, 0.8188, 0.9724], ["C", "2i", 0.3942, 0.4082, 0.9465], ["C", "2i", 0.4005, 0.3916, 0.4657], ["C", "2i", 0.4278, 0.6456, 0.4651], ["C", "2i", 0.444, 0.6535, 0.9833], ["O", "2i", 0.0853, 0.5206, 0.8014], ["O", "2i", 0.1086, 0.7516, 0.8356], ["O", "2i", 0.1463, 0.3215, 0.3534], ["O", "2i", 0.1477, 0.8648, 0.4789], ["O", "2i", 0.1902, 0.0331, 0.7209], ["O", "2i", 0.2332, 0.8915, 0.068], ["O", "2i", 0.3504, 0.1482, 0.4524], ["O", "2i", 0.4546, 0.8394, 0.3024], ["O", "2i", 0.4853, 0.1272, 0.1291]], "relaxed_in": "r²SCAN+rVV10", "starting_structure": "a measured one from the Crystallography Open Database"}, "values": {"filled_shells": {"La 5d": {"electrons_per_atom": 1.1, "centre_eV": -3.97, "lower_mark_eV": -7.3, "upper_mark_eV": -1.0}, "La 4f": {"electrons_per_atom": 0.2, "centre_eV": -2.62, "lower_mark_eV": -6.5, "upper_mark_eV": -0.7}, "H 1s": {"electrons_per_atom": 0.5, "centre_eV": -6.34, "lower_mark_eV": -9.9, "upper_mark_eV": -3.4}, "C 2p": {"electrons_per_atom": 2.4, "centre_eV": -5.11, "lower_mark_eV": -9.7, "upper_mark_eV": -1.0}, "O 2p": {"electrons_per_atom": 4.7, "centre_eV": -3.33, "lower_mark_eV": -7.2, "upper_mark_eV": -0.8}}, "shares_within_0.3_eV_of_the_valence_band_top_percent": {"O 2p": 61, "C 2p": 37, "La 5d": 1, "the rest": 1}, "shares_within_0.3_eV_of_the_conduction_band_bottom_percent": {"C 2p": 72, "O 2p": 23, "La 5d": 1, "La 4f": 1, "the rest": 3}, "shares_of_the_highest_filled_state_percent": {"O 2p": 65, "C 2p": 33, "the rest": 1}, "shares_of_the_lowest_empty_state_percent": {"C 2p": 71, "O 2p": 23, "La 4f": 1, "La 5d": 1, "the rest": 4}}, "ground_state": {"method": "r²SCAN+rVV10", "program": "our DFT code", "energy_above_hull_meV_per_atom": 135, "magnetic_order": "none"}, "run_times": {"this_property": ["Our DFT code, r²SCAN+rVV10 single point with density of states (50 atoms, 36 k-points, 324-point k-mesh for the density of states): 2.1 min on 16 vCPUs (AMD EPYC)."]}}